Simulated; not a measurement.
{"guest": "In", "face": "TaSi₂(10-12)", "about": "In in place of Ta, from the face inwards. That bears on whether it gathers at the face of a growing film of TaSi2, or is buried in it. The face was cut from the crystal with a = 4.80, c = 6.59 Å, with Si outermost.", "method": "Plane-wave PAW DFT in VASP 6.6.1, with its usual datasets at 450 eV. rev-vdW-DF2 made the structures, from the proposals of the learned potential PET-MAD. RPBE, BEEF-vdW and r²SCAN+rVV10 are single points on those, with all lengths scaled to each one's own lattice. The face is an ideal one, in a small cell with no other defect, and energies are electronic unless they say otherwise. The slab is Ta24Si52, 10.2 Å thick with its lowest 24 atoms held, in a cell of 1.02 nm² by 23.9 Å. Its k-mesh is 2×2 shifted for structures and 4×3 shifted for energies, which are extrapolated from a Gaussian smearing of 0.2 eV, and have a dipole correction. The slab's runs have no spin, and each state was tested for a magnet from one start in rev-vdW-DF2. As the clean slab relaxed, an atom moved by 0.37 Å from the ideal cut. Against rev-vdW-DF2's, lengths are +0.6% in RPBE, +0.0% in BEEF-vdW, -0.5% in r²SCAN+rVV10. The guest is counted from InH3 less 3/2 H2, in the gas, and the atom that it replaces from solid Ta, which needn't be in equilibrium with this compound.", "search": "One Ta atom was replaced in each of 4 of its planes. At each site, PET-MAD relaxed 32 starts up to 1.5 Å off the site, and DFT the lowest one or two that stayed within 2.4 Å of it and left the other atoms on theirs. Any structure in which whole planes of the film had slid was set aside, even if lower, since these values are for the unfaulted film. The guest may be lower between the atoms, on top of the face, or where a neighbour has filled the site, none of which is sought here, and nor is any barrier.", "known_errors": ["Our check against measurements, mostly quoted ones, had only lone atoms in pure metals, with no halogen and only two on a lattice site. It added the interstitials' zero-point energies. For the deepest H's energy against the enthalpy of solution in the bulk, in 14 cases (H), rev-vdW-DF2 was off by a mean 0.11 eV (24% of their mean size), and by 21% in the changes between them, which met our mark. The first figure is 42% in RPBE, 52% in BEEF-vdW and 23% in r²SCAN+rVV10. For the face's state against the deepest, beside the enthalpy of segregation, in 15 cases (C, S, Si and H), rev-vdW-DF2 was off by a mean 0.29 eV (23% of their mean size), and by 56% in the changes between them, which missed our mark. The first figure is 25% in RPBE, 25% in BEEF-vdW and 30% in r²SCAN+rVV10. Those on a lattice site were off by 0.70 eV (50%) and 0.75 eV (79%), against measurements that we had marked beforehand as weak.", "In random samples, the differences between a case's states and tops moved by a mean 0.01 eV (1% of their mean size) and at most 0.10 eV, in 174 cases, with two more k-points each way in rev-vdW-DF2. Lone atoms' formation energies then moved by a mean 0.01 eV (1% of their mean size) and at most 0.14 eV, in 171 cases. The Bader charges' grid wasn't tested.", "Our DFT code, a second code with its own datasets, differed on the energies between states and tops by a mean 0.02 eV (1% of their mean size) and at most 0.14 eV, in 122 cases, and in r²SCAN+rVV10 by a mean 0.02 eV (1% of their mean size) and at most 0.15 eV, in 122 cases. It didn't repeat the formation energies.", "On lattice sites, a larger slab moved those differences in rev-vdW-DF2 by a mean 0.11 eV (13% of their mean size) and at most 0.53 eV, in 18 cases, and the formation energies by a mean 0.09 eV (5% of their mean size) and at most 0.59 eV, in 20 cases.", "Between the atoms, a larger slab moved those differences in rev-vdW-DF2 by a mean 0.08 eV (4% of their mean size) and at most 0.37 eV, in 9 cases, and the formation energies by a mean 0.05 eV (4% of their mean size) and at most 0.20 eV, in 9 cases.", "With three times the starts, on the same potential, 1 of 119 states and 1 of 15 tops were new or over 0.05 eV lower."], "sites": [{"site_under_the_outermost_atoms_Å": 0.8, "the_guest_lies": "beside or over the vacancy, rather than in it", "formation_energy_eV": {"rev-vdW-DF2": -0.62, "RPBE": -0.18, "BEEF-vdW": -0.51, "r²SCAN+rVV10": -0.38, "range": "0.44 eV, 104% of their mean size", "signs": "agree"}, "energy_over_that_at_4.2_Å_eV": {"rev-vdW-DF2": -2.92, "RPBE": -2.94, "BEEF-vdW": -3.13, "r²SCAN+rVV10": -3.02, "range": "0.21 eV, 7% of their mean size", "signs": "agree"}, "in_rev-vdW-DF2": {"move_off_the_site_Å": 1.58, "height_over_the_clean_face's_outermost_atoms_Å": 0.79, "nearest_neighbours_Å": {"Si": [2.79, 2.82, 2.89]}, "bader_charge_e": 0.4, "largest_move_of_a_film_atom_Å": 0.84, "it_and_its_neighbours_Å": "In 0.00 0.00 0.79; Si 2.47 -1.04 0.02; Si -2.48 -1.08 0.00; Si 1.04 2.47 -0.30"}}, {"site_under_the_outermost_atoms_Å": 1.2, "the_guest_lies": "beside or over the vacancy, rather than in it", "formation_energy_eV": {"rev-vdW-DF2": -0.8, "RPBE": -0.25, "BEEF-vdW": -0.56, "r²SCAN+rVV10": -0.49, "range": "0.55 eV, 105% of their mean size", "signs": "agree"}, "energy_over_that_at_4.2_Å_eV": {"rev-vdW-DF2": -3.1, "RPBE": -3.0, "BEEF-vdW": -3.18, "r²SCAN+rVV10": -3.12, "range": "0.18 eV, 6% of their mean size", "signs": "agree"}, "in_rev-vdW-DF2": {"move_off_the_site_Å": 1.16, "height_over_the_clean_face's_outermost_atoms_Å": -0.14, "nearest_neighbours_Å": {"Si": [2.83, 3.02, 3.03, 3.04, 3.15, 3.22, 3.39], "Ta": [3.22, 3.34]}, "bader_charge_e": 0.36, "largest_move_of_a_film_atom_Å": 0.85, "it_and_its_neighbours_Å": "In 0.00 0.00 -0.14; Si -2.70 -0.82 -0.31; Si 2.72 -1.31 -0.14; Si 2.08 1.26 -1.94; Si -1.55 2.60 0.12; Si -1.51 -1.61 -2.39; Ta 0.85 -2.77 -1.55; Si 0.76 -0.58 -3.22; Ta 0.86 3.17 -0.75; Si -2.66 1.18 -1.89"}}, {"site_under_the_outermost_atoms_Å": 3.3, "the_guest_lies": "in the site", "formation_energy_eV": {"rev-vdW-DF2": 1.83, "RPBE": 2.29, "BEEF-vdW": 2.11, "r²SCAN+rVV10": 2.13, "range": "0.46 eV, 22% of their mean size", "signs": "agree"}, "energy_over_that_at_4.2_Å_eV": {"rev-vdW-DF2": -0.47, "RPBE": -0.46, "BEEF-vdW": -0.51, "r²SCAN+rVV10": -0.5, "range": "0.05 eV, 10% of their mean size", "signs": "agree"}, "in_rev-vdW-DF2": {"move_off_the_site_Å": 0.35, "height_over_the_clean_face's_outermost_atoms_Å": -2.96, "nearest_neighbours_Å": {"Si": [2.73, 2.8, 2.81, 2.81, 2.86, 2.88, 2.91, 2.97, 3.08, 3.12], "Ta": [3.12, 3.18, 3.18]}, "bader_charge_e": 0.4, "largest_move_of_a_film_atom_Å": 0.84, "it_and_its_neighbours_Å": "In 0.00 0.00 -2.96; Si 0.03 2.65 -2.33; Si 0.09 -2.22 -1.27; Si 1.26 -1.87 -4.63; Si 2.54 -1.02 -2.32; Si -1.07 -0.77 -5.50; Si -2.57 -1.10 -2.28; Si -2.34 1.25 -4.15; Si 0.03 1.17 -0.23; Si 0.07 2.25 -5.06; Ta -2.38 1.47 -1.58; Si 2.61 1.24 -4.16; Ta 2.44 1.46 -1.55; Ta -1.10 -2.88 -3.72"}}, {"site_under_the_outermost_atoms_Å": 4.2, "the_guest_lies": "in the site", "formation_energy_eV": {"rev-vdW-DF2": 2.29, "RPBE": 2.75, "BEEF-vdW": 2.62, "r²SCAN+rVV10": 2.63, "range": "0.46 eV, 18% of their mean size", "signs": "agree"}, "in_rev-vdW-DF2": {"move_off_the_site_Å": 0.12, "height_over_the_clean_face's_outermost_atoms_Å": -4.04, "nearest_neighbours_Å": {"Si": [2.73, 2.73, 2.79, 2.81, 2.87, 2.89, 2.93, 2.95, 2.98, 3.0], "Ta": [3.07, 3.26, 3.31]}, "bader_charge_e": 0.39, "largest_move_of_a_film_atom_Å": 0.29, "it_and_its_neighbours_Å": "In 0.00 0.00 -4.04; Si 1.21 2.12 -2.81; Si -0.01 -2.53 -5.06; Si -1.19 0.86 -1.67; Si 0.08 -0.29 -6.83; Si -2.51 -1.14 -3.26; Si 2.45 1.15 -5.04; Si 0.05 2.26 -5.90; Si 2.59 -1.13 -3.20; Si -2.54 1.20 -5.03; Si 0.03 -2.28 -2.08; Ta 1.20 -0.17 -1.22; Ta -2.36 -1.34 -5.84; Ta -1.17 3.08 -3.71"}}], "run_times": ["a search with the learned potential PET-MAD, 5 runs (76 atoms): 63 to 125 s each on 16 vCPUs (AMD EPYC, Intel Xeon).", "rev-vdW-DF2 single point on a slab in our DFT code, 5 runs (76 atoms): 81 to 227 s each on 16 vCPUs (Intel Xeon).", "r²SCAN+rVV10 single point on a slab in our DFT code, 5 runs (76 atoms): 165 to 591 s each on 16 vCPUs (Intel Xeon)."]}